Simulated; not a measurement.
{"material": "amorphous Al₇₉Ti₁₄La₇ oxide", "nominal_atomic_percent": {"Al": 30.74, "La": 2.72, "O": 61.09, "Ti": 5.45}, "how_its_cells_were_made": "The learned potential PET-MAD-S 1.6 cooled 6 melts of about 100 atoms (starting temperature 3000 to 3400 K) at 65 to 74 K/ps, with its pressure corrected to DFT's, to 45% of their starting temperature, and then to 300 K in a few ps. VASP, in r²SCAN+rVV10 without spin, then relaxed each glass's atoms and volume at 0 K. Springs kept the hot anions from pairing. So fast a quench leaves more disorder than a real glass has, and the composition may really crystallise or unmix.", "cell": "Number 5 of 6. One cell's values scatter about the glass's.", "atoms_in_the_cell": {"Al": 31, "La": 3, "O": 61, "Ti": 5}, "structure": {"method": "A learned potential's quench, last relaxed in r²SCAN+rVV10 by our DFT code.", "cubic_cell_side_angstrom": 10.515, "positions_angstrom": {"Al": [[8.05, 4.38, 1.71], [2.45, 7.74, 4.57], [3.77, 1.88, 2.88], [4.08, 6.52, 8.92], [5.09, 8.8, 10.49], [6.45, 2.3, 4.3], [2.99, 9.42, 1.76], [4.27, 1.64, 6.68], [6.13, 6.97, 2.18], [4.44, 9.1, 7.37], [7.95, 0.19, 0.26], [8.78, 1.15, 2.71], [9.79, 6.61, 4.91], [8.45, 2.3, 8.38], [5.16, 4.07, 1.64], [1.45, 5.95, 6.75], [8.42, 4.07, 6.36], [2.34, 10.23, 9.33], [1.61, 5.89, 9.48], [6.56, 0.37, 8.63], [9.32, 6.69, 7.84], [10.49, 8.78, 0.35], [3.04, 6.37, 1.7], [6.42, 5.11, 4.18], [1.75, 10.26, 6.34], [8.64, 8.43, 2.92], [9.79, 9.76, 8.42], [5.59, 3.96, 7.17], [6.07, 10.1, 2.71], [10.01, 2.47, 0.65], [2.41, 2.82, 0.17]], "La": [[1.15, 2.68, 7.77], [0.79, 3.67, 3.52], [8.56, 10.1, 5.63]], "O": [[5.34, 5.31, 8.59], [0.18, 1.47, 3.7], [8.69, 7.88, 4.57], [9.45, 9.96, 3.27], [1.64, 5.37, 1.92], [3.17, 3.19, 3.97], [9.46, 2.8, 6.88], [7.28, 0.51, 1.86], [7.61, 3.99, 4.85], [2.76, 7.82, 2.75], [2.68, 1.22, 6.14], [5.79, 6.8, 4.02], [4.81, 9.14, 1.84], [8.19, 0.41, 7.81], [6.62, 4.26, 0.56], [1.64, 4.34, 6.02], [5.27, 1.16, 3.35], [2.39, 1.46, 9.53], [3.16, 6.44, 10.42], [1.95, 4.15, 9.62], [3.37, 9.5, 0.01], [7.27, 3.68, 7.73], [0.63, 7.03, 10.5], [8.13, 6.21, 9.0], [4.69, 8.13, 8.82], [3.92, 3.32, 7.25], [10.07, 5.69, 3.45], [7.95, 1.4, 4.27], [7.07, 8.47, 2.28], [5.99, 7.09, 0.29], [5.3, 4.94, 5.71], [4.64, 5.71, 1.99], [6.37, 9.89, 10.03], [9.66, 7.8, 1.7], [7.32, 1.64, 9.66], [8.96, 9.4, 10.03], [3.82, 8.49, 5.61], [5.06, 0.34, 7.67], [0.34, 5.85, 8.14], [1.12, 9.49, 1.59], [9.85, 2.61, 9.44], [9.42, 4.94, 0.75], [2.73, 9.6, 7.68], [5.83, 3.65, 3.2], [9.53, 0.84, 1.03], [7.36, 5.69, 2.62], [0.75, 9.56, 9.44], [0.22, 0.18, 7.08], [0.93, 7.06, 5.49], [5.71, 2.28, 5.9], [1.51, 9.46, 4.72], [3.88, 2.88, 1.29], [9.07, 5.73, 6.3], [8.92, 2.94, 2.15], [2.73, 0.47, 2.69], [6.36, 9.67, 4.43], [3.07, 5.99, 4.69], [2.74, 6.28, 7.87], [9.4, 8.35, 7.43], [1.09, 2.71, 1.32], [6.16, 8.51, 6.8]], "Ti": [[6.69, 5.7, 9.8], [0.87, 10.43, 3.21], [5.63, 8.23, 5.15], [10.47, 6.13, 1.55], [3.48, 4.41, 5.34]]}}, "density": {"method": "The volume that VASP's r²SCAN+rVV10 gave after the learned potential's quench.", "known_error": "It was 4% from the measured density (root mean square) in 45 oxide glasses and dense films.", "g_per_cm3": 3.53}, "thermal_conductivity": {"method": "Calculated by the harmonic theory of Allen and Feldman, in r²SCAN+rVV10 without spin, by our plane-wave PAW DFT code. That relaxed the cell's atoms again at its volume, to 0.003 eV/Å, and found its force constants by perturbation theory, at 500 eV and Γ. They were interpolated to 4×4×4 wavevectors, with the long-ranged forces of the Born charges. A mode's diffusivity sums its couplings to the others by the heat flux, and we gave that sum's delta function a Gaussian's standard deviation of 1.4 meV, which is four spacings of the lower half of the modes. The modes have Bose–Einstein statistics, and the structure is frozen at every temperature. Anharmonicity, the long free paths of sound waves, any electrons' heat and a film's interfaces are left out.", "known_error": "It usually reads low, and it failed its check on films. For about 55 bulk oxide glasses at room temperature, it gave a median 0.8 of the measured value, and 0.65 to 1.1 for eight in ten. About a quarter of those were measured as diffusivities, which we multiplied by our own heat capacities. For 19 oxide and nitride films the median was 0.8 too, but that range was 0.5 to 1.6, and it predicted the changes between one laboratory's films no better than assuming none. In–Zn and In–Ga–Zn oxides read 0.45 to 0.75, and no oxide of Hf or Zr could be checked. Other temperatures are nearly unchecked, and the cold values can be much lower still, as Si₃N₄'s was at 100 K.", "at_300_k_w_per_m_k": 1.22, "along_x_y_and_z_at_300_k_w_per_m_k": [1.25, 1.2, 1.22], "by_temperature_w_per_m_k": {"100 K": 0.495, "150 K": 0.765, "200 K": 0.968, "250 K": 1.12, "300 K": 1.22, "400 K": 1.36, "500 K": 1.44, "600 K": 1.49}}, "dielectric_response": {"method": "Perturbation theory in r²SCAN+rVV10 by our DFT code, on a shifted 2×2×2 mesh, with the ions' part from the harmonic modes at Γ. One soft mode can dominate that part in a cell.", "known_error": "These weren't themselves checked against measurements. In 356 oxide cells both constants were a median 2% above those of a method in VASP, whose static constant erred by about 25% against measured oxides. That one was 1.6 to 1.8 times too high for five of nine films with much La or Zr, and only 0.4 to 0.6 of the four highest measured constants, those of Nb₂O₅, SrTa₂O₆, LaLuO₃ and a bismuth borate.", "electronic_dielectric_constant": 3.16, "static_dielectric_constant": 9.75, "mean_born_charges_e": {"Al": 2.83, "La": 3.99, "O": -1.95, "Ti": 3.84}}, "run_times": ["r²SCAN+rVV10 relaxation, perturbation theory with a field and Allen–Feldman sums in our DFT code (100 atoms): 415 s on 16 vCPUs (AMD EPYC)."]}